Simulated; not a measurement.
{"formula": "Ba8Bi4O17", "space_group": "P1", "property": "electronic permittivity and Born charges", "method": {"name": "HSE06 perturbation theory, with the ions held, on the structure from r²SCAN", "program": "dft", "known_error": "In our tests of HSE06 on 19 crystals without moments, the electronic permittivity was typically 2% from the measured one, and at worst 35% too low."}, "notes": ["The indices and the reflectance, at normal incidence, hold well below the gap and above the vibrations, and the polarisability is by Clausius and Mossotti's relation. A single permittivity is a mean over directions, and the single index and the reflectance follow from the mean electronic permittivity. The principal indices are listed lowest first, and the birefringence is their spread.", "Tensors have x along a and y in the plane of a and b, and a Born tensor is that of the atom at its site's listed position, with a row for each direction of the field. An element's sites are numbered in the structure's order.", "The structure's stability wasn't tested in HSE06.", "The values leave out spin–orbit coupling.", "The remaining notes are on the crystal's structure and ground state.", "The gap in r²SCAN is typically 20 to 30% too narrow, by our tests."], "caution": "Some of these results are doubtful; see the notes after them.", "values": {"electronic_permittivity": 4.41, "refractive_index": 2.1, "principal_refractive_indices": [2.033, 2.13, 2.136], "birefringence": 0.104, "reflectance_below_the_gap": 0.126, "electronic_polarisability_Å3_per_formula_unit": 67.4, "electronic_permittivity_tensor": [[4.56, 0, -0.01], [0, 4.53, 0.05], [-0.01, 0.05, 4.14]], "born_charges_e": [{"site": "Ba1", "mean": 2.61, "tensor": [[2.97, -0.14, -0.12], [-0.11, 2.48, 0.02], [-0.16, 0.09, 2.39]]}, {"site": "Ba2", "mean": 3.04, "tensor": [[3.31, 0.21, 0.39], [-0.07, 3.3, -0.02], [0.03, -0.05, 2.52]]}, {"site": "Ba3", "mean": 2.78, "tensor": [[2.81, -0.06, -0.04], [-0.12, 2.47, 0.15], [0.17, 0.23, 3.04]]}, {"site": "Ba4", "mean": 2.66, "tensor": [[2.8, 0.23, -0.17], [0.34, 2.84, 0.17], [0.01, 0.02, 2.33]]}, {"site": "Ba5", "mean": 2.63, "tensor": [[2.59, 0.15, 0.03], [0.23, 2.88, 0.11], [0.18, 0.13, 2.41]]}, {"site": "Ba6", "mean": 2.76, "tensor": [[2.42, -0.01, -0.04], [0.18, 2.82, -0.07], [-0.03, -0.3, 3.04]]}, {"site": "Ba7", "mean": 2.99, "tensor": [[2.8, -0.11, 0.22], [-0.12, 2.84, -0.28], [-0.24, -0.01, 3.33]]}, {"site": "Ba8", "mean": 2.63, "tensor": [[2.89, 0.22, -0.07], [0.04, 2.59, -0.09], [0.1, -0.04, 2.4]]}, {"site": "Bi1", "mean": 3.97, "tensor": [[3.89, -0.22, -0.27], [-0.25, 3.85, 0.34], [-0.13, 0.2, 4.18]]}, {"site": "Bi2", "mean": 4.73, "tensor": [[5.19, -0.19, 0.19], [0.07, 5.12, 0.26], [-0.28, 0.27, 3.87]]}, {"site": "Bi3", "mean": 4.95, "tensor": [[4.55, -0.14, -0.17], [-0.01, 4.6, -0.09], [0.34, -0.23, 5.7]]}, {"site": "Bi4", "mean": 5.43, "tensor": [[6.22, 0.29, -0.83], [-0.31, 6.27, 0.13], [0.15, 0.16, 3.81]]}, {"site": "O1", "mean": -2.18, "tensor": [[-2.44, -0.3, -0.37], [-0.29, -2.0, -0.18], [-0.5, -0.26, -2.1]]}, {"site": "O2", "mean": -2.09, "tensor": [[-2.19, 0.4, 0.16], [0.41, -2.14, -0.18], [0.12, -0.11, -1.94]]}, {"site": "O3", "mean": -2.34, "tensor": [[-2.25, 0.03, -0.17], [0.18, -2.07, -0.04], [-0.15, -0.07, -2.71]]}, {"site": "O4", "mean": -2.69, "tensor": [[-3.18, -1.2, 0.18], [-1.23, -3.41, 0.08], [-0.05, 0.01, -1.47]]}, {"site": "O5", "mean": -2.71, "tensor": [[-3.39, 1.15, 0.17], [1.17, -3.18, -0.04], [-0.11, 0.05, -1.58]]}, {"site": "O6", "mean": -2.44, "tensor": [[-2.71, -0.52, 0.11], [-0.54, -2.43, 0.01], [0.09, 0.02, -2.18]]}, {"site": "O7", "mean": -2.42, "tensor": [[-2.33, 0.52, 0.23], [0.52, -2.75, -0.22], [0.14, -0.26, -2.18]]}, {"site": "O8", "mean": -2.18, "tensor": [[-1.74, -0.03, -0.23], [-0.02, -1.72, 0.26], [-0.37, 0.34, -3.08]]}, {"site": "O9", "mean": -2.49, "tensor": [[-1.74, -0.06, 0.05], [-0.06, -1.52, -0.04], [0.1, -0.11, -4.21]]}, {"site": "O10", "mean": -2.21, "tensor": [[-2.07, -0.35, 0.24], [-0.37, -2.43, 0.34], [0.32, 0.48, -2.13]]}, {"site": "O11", "mean": -2.33, "tensor": [[-2.29, 0.36, 0.26], [0.37, -2.4, -0.26], [0.35, -0.37, -2.31]]}, {"site": "O12", "mean": -2.72, "tensor": [[-3.38, 1.4, 0.19], [1.47, -3.3, -0.15], [0.01, -0.12, -1.49]]}, {"site": "O13", "mean": -2.69, "tensor": [[-3.18, -1.34, 0.3], [-1.32, -3.37, 0.08], [0.16, 0.12, -1.52]]}, {"site": "O14", "mean": -2.37, "tensor": [[-2.36, 0.45, 0.06], [0.5, -2.73, -0.21], [0.09, -0.22, -2.01]]}, {"site": "O15", "mean": -2.54, "tensor": [[-2.16, -0.21, -0.25], [-0.25, -1.99, 0.04], [-0.25, 0.03, -3.47]]}, {"site": "O16", "mean": -2.39, "tensor": [[-2.4, -0.01, -0.11], [0.12, -2.16, -0.06], [-0.14, -0.02, -2.63]]}, {"site": "O17", "mean": -2.36, "tensor": [[-2.63, -0.51, 0.08], [-0.52, -2.45, -0.06], [0.07, 0.02, -2.0]]}]}, "structure": {"cell": {"a": 6.281, "b": 6.312, "c": 14.055, "alpha": 102.6, "beta": 102.38, "gamma": 90.25}, "sites": [["Ba", "1a", 0, 0, 0], ["Ba", "1a", 0.0845, 0.6147, 0.1698], ["Ba", "1a", 0.1819, 0.2287, 0.321], ["Ba", "1a", 0.3598, 0.3812, 0.6905], ["Ba", "1a", 0.5073, 0.495, 0.0008], ["Ba", "1a", 0.6472, 0.7251, 0.3207], ["Ba", "1a", 0.7621, 0.3086, 0.4933], ["Ba", "1a", 0.8612, 0.9127, 0.6879], ["Bi", "1a", 0.2684, 0.805, 0.5044], ["Bi", "1a", 0.428, 0.9435, 0.8431], ["Bi", "1a", 0.5946, 0.1034, 0.1624], ["Bi", "1a", 0.9259, 0.4489, 0.8368], ["O", "1a", -0.0025, 0.5995, 0.4333], ["O", "1a", 0.0754, 0.0514, 0.5573], ["O", "1a", 0.0698, 0.5409, 0.987], ["O", "1a", 0.13, 0.6917, 0.8062], ["O", "1a", 0.1727, 0.2149, 0.8156], ["O", "1a", 0.3296, 0.9337, 0.1832], ["O", "1a", 0.4195, 0.3858, 0.1864], ["O", "1a", 0.4231, 0.7881, 0.6467], ["O", "1a", 0.4311, 0.0451, -0.0017], ["O", "1a", 0.4246, 0.0112, 0.4426], ["O", "1a", 0.4478, 0.5578, 0.4385], ["O", "1a", 0.6736, 0.6756, 0.8588], ["O", "1a", 0.7157, 0.1924, 0.8548], ["O", "1a", 0.7522, 0.8179, 0.1253], ["O", "1a", 0.7617, 0.1308, 0.3125], ["O", "1a", 0.783, 0.3551, 0.6841], ["O", "1a", 0.8417, 0.2823, 0.1337]], "relaxed_in": "r²SCAN", "starting_structure": "a calculated one from the Alexandria database"}, "ground_state": {"method": "r²SCAN", "program": "dft", "energy_above_hull_meV_per_atom": 12, "magnetic_order": "none"}, "notes_on_the_results": {"notes": ["Those differ slightly, which adds to the error of any difference between the runs, and can by itself fail a check.", "The field's k-mesh was a little too coarse. So HSE06's response is corrected by two thirds of the change that r²SCAN shows from that mesh to a converged one, since HSE06's electronic permittivity changed by about that share in our tests. Uncorrected, the mean electronic permittivity is 4.33.", "Where the gap without exact exchange is narrow or closed, as it is here, HSE06's electronic permittivity can be far off. In our test on PbS, as HSE06 relaxed it, it was 24% too low."]}, "run_times": {"this_property": ["HSE06 single point (29 atoms, 12 k-points): 67 s on 16 vCPUs (Intel Xeon).", "HSE06 DFPT permittivity and Born charges with their ground state (29 atoms, 12 k-points): 21 min on 32 vCPUs (Intel Xeon).", "r²SCAN DFPT permittivity and Born charges with their ground state (29 atoms, 12 k-points): 4.7 min on 16 vCPUs (Intel Xeon).", "r²SCAN DFPT permittivity and Born charges with their ground state (29 atoms, 32 k-points, further k-points of its own for the field's response): 6.6 min on 16 vCPUs (Intel Xeon).", "Together these used 14 vCPU-hours."]}}